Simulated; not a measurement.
{"formula": "TiRh", "space_group": "P4/mmm", "property": "sound speeds, the Debye temperature, and rough estimates of the thermal conductivity", "method": {"name": "Christoffel's equation for sound, starting from the crystal as relaxed in PBEsol", "program": "dft", "run_in": "PBEsol", "by_quantity": ["Debye temperature, longitudinal speed of sound, transverse speed of sound: PBEsol, from the elastic constants"], "in_general": "The elastic constants, from strained cells in the ground state's own method, give the speeds and the Debye temperature. Cahill's model gives the conductivity of a glass, and Slack's formula a rough one for the crystal, with no scattering calculated and the anharmonicity guessed from Poisson's ratio. In our test on 51 measured crystals, with r²SCAN's elastic constants, Slack's was typically off by a factor of 2.6, either way. The ground state's own program gives the stresses. Our own scripts fit the elastic constants to them, and apply the published formulas."}, "values": {"longitudinal_sound_speed_of_a_polycrystal_in_km/s": 5.74, "shear_sound_speed_of_a_polycrystal_in_km/s": 2.54, "Debye_mean_of_the_sound_speeds_in_km/s": 2.86, "highest_sound_speed_in_any_direction_in_km/s": 5.84, "lowest_sound_speed_in_any_direction_in_km/s": 2.38, "acoustic_impedance_of_a_polycrystal_in_MRayl": 49.7, "Debye_temperature_from_the_elastic_constants_in_K": 350, "least_lattice_thermal_conductivity_at_300_K_by_Cahill's_model_in_W/(m_K)": 0.89, "lattice_thermal_conductivity_at_300_K_by_Slack's_formula_in_W/(m_K)": null}, "structure": {"cell": {"a": 2.923, "c": 3.378}, "sites": [["Ti", "1a", 0, 0, 0], ["Rh", "1d", 0.5, 0.5, 0.5]], "relaxed_in": "PBEsol", "starting_structure": "a calculated one from the Materials Project"}, "notes_on_the_results": {"notes": ["Sound, from the elastic constants by the DFT code's PBEsol: in a polycrystal 5.74 km/s lengthwise and 2.54 in shear, from a bulk modulus of 211 GPa, a shear modulus of 55.9 GPa and a density of 8.67 g/cm³. Its acoustic impedance is 49.7 MRayl.", "The three waves' speeds in km/s are 5.84, 2.53 and 2.41 along a; 5.71, 2.53 and 2.53 along c. Over all directions they range from 2.38 to 5.84.", "Debye temperature: 350 K, from a mean speed of 2.86 km/s, which is over the single crystal's directions and weights the slowest waves most.", "Cahill's model gives 0.89 W/(m K) at 300 K for the conductivity that its lattice would have as a glass, which is roughly the least that it could have.", "In PBEsol it is a metal, whose electrons carry and scatter heat, so Slack's estimate is left out."]}, "run_times": {"this_calculation": ["PBEsol relaxation in a fixed cell for the elastic constants, 4 runs (2 atoms, 18,816 k-points, 1 step): 4 to 13 s each on 16 vCPUs (AMD EPYC), summing to 33 s."]}}